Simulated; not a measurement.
{"formula": "HfTeSe", "space_group": "P2_1/m", "property": "band gap", "method": {"name": "HSE06, without phonons or spin–orbit coupling, but for the values that name the coupling", "program": "dft", "known_error": "In our tests on 27 semiconductors to which it gave under 1 eV, HSE06 missed the measured gap by 0.2 eV on average."}, "notes": ["HSE06's band edges were sought on its k-mesh, at points where the ground state's bands lie at or near their edges, and where its own levels pointed to a narrower gap. So a place that symmetry doesn't fix is usually taken from those bands, and is only rough.", "The change that spin–orbit coupling makes to the gap is from HSE06 made self-consistent with it.", "The gap with the coupling is the one to compare with measurement.", "In our tests on 16 gaps under 4 eV, HSE06 with the coupling was 0.2 eV narrower than measured on average, and it can be 1 eV narrower in an ionic crystal.", "Coordinates of k are in the reciprocal axes of the conventional cell."], "caution": "The crystal's structure or ground state is in some doubt; see the notes after the results.", "structure": {"cell": {"a": 6.692, "b": 3.868, "c": 6.633, "beta": 91.86}, "sites": [["Hf", "2e", 0.2409, 0.25, 0.0043], ["Te", "2e", 0.592, 0.25, 0.2668], ["Se", "2e", 0.9085, 0.25, 0.7696]], "relaxed_in": "r²SCAN+rVV10", "starting_structure": "a calculated one from the Alexandria database"}, "values": {"band_gap_eV": 0.31, "gap_type": "indirect", "valence_top_at": "Γ", "conduction_bottom_at": "near k = (0.5, 0.47, −0.5)", "least_direct_gap_eV": 0.57, "least_direct_gap_at": "Γ", "band_gap_with_spin_orbit_eV": 0.1, "least_direct_gap_with_spin_orbit_eV": 0.37}, "ground_state": {"method": "r²SCAN+rVV10", "program": "dft", "energy_above_hull_meV_per_atom": 10, "band_gap_eV": 0.0, "band_gap_with_spin_orbit_eV": 0.0, "magnetic_order": "none"}, "notes_on_the_results": {"notes": ["The remaining notes are on the crystal's structure and ground state.", "The ground state's bands, in r²SCAN+rVV10, touch or overlap only slightly, and that functional can close a real gap.", "Spin–orbit coupling takes the ground state's density of states at the Fermi level from 0.02 to 0.04 per eV per atom."]}, "run_times": {"this_property": ["HSE06 single point with band energies, 4 runs (6 atoms): from 18 s (54 k-points, bands at 5 k-points) to 39 s (105 k-points, bands at 7 k-points) on 16 vCPUs (Intel Xeon), summing to 2.1 min.", "HSE06+SOC single point with band energies, 3 runs (6 atoms, 54 k-points): from 2.1 min to 5.1 min (both of those: bands at 5 k-points) on 16 vCPUs (Intel Xeon), summing to 10 min.", "Together these used 3.3 vCPU-hours."]}}